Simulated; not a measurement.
{"formula": "AgIn2Po3At", "space_group": "Cm", "property": "relaxed structure and formation energy", "method": {"name": "r²SCAN+rVV10", "program": "our DFT code", "known_error": "On compounds with a large volume per atom in our tests, it missed measured formation enthalpies by 0.06 eV per atom and volumes by 1.7% on average."}, "notes": ["A learned potential took the relaxation's first steps, and DFT finished it. No distortion of lower symmetry was looked for, except any that an order of spins or orbitals brings, so the crystal may be unstable against one.", "The hull is built from a list of measured and predicted phases of these elements, in the same method. Most of those were relaxed by a learned potential and then loosely by DFT, which in a few left the potential's cell as it was.", "The density takes Po's mass number as 209.", "A label such as In1 counts that element's sites, in the structure's order.", "Our list of phases has no other structure of this formula, so none was compared.", "Nearly all the compounds of At and Po from which the hull is built are copies of like elements' compounds, so a missing competing phase is likelier than usual.", "Spin–orbit coupling, left out unless a result names it, is strong in At. In our r²SCAN tests it raised four astatides' formation energies by 0.2 eV per At atom, lowered KAtF₄'s by as much, and narrowed the astatides' gaps by up to 0.9 eV.", "Without spin–orbit coupling, the gap in r²SCAN+rVV10 of a compound of Pb, Bi or Po can be far wider than the real one, as it is in PbTe and Bi₂Te₃.", "With spin–orbit coupling a gap in r²SCAN+rVV10 is usually too narrow, so it needn't be nearer the real one than the gap without."], "caution": "Some of these results are doubtful; see the notes after them.", "structure": {"cell": {"a": 15.025, "b": 4.562, "c": 8.051, "beta": 100.87}, "sites": [["Ag", "2a", 0, 0, 0], ["In", "2a", 0.2505, 0, 0.6907], ["In", "2a", 0.4921, 0, 0.4628], ["Po", "2a", 0.4438, 0, 0.7929], ["Po", "2a", 0.6873, 0, 0.4699], ["Po", "2a", 0.9098, 0, 0.2734], ["At", "2a", 0.1966, 0, 0.0165]], "relaxed_in": "r²SCAN+rVV10", "before_relaxation": {"source": "a guess, made by putting other elements into another crystal's structure, with its cell estimated from like compounds, by learned potentials and a fit to DFT's volumes", "space_group": "Cm", "cell": {"a": 15.151, "b": 4.561, "c": 8.114, "beta": 99.21}, "sites": [["Ag", "2a", 0, 0, 0], ["In", "2a", 0.2514, 0, 0.7055], ["In", "2a", 0.4947, 0, 0.4719], ["Po", "2a", 0.4415, 0, 0.7977], ["Po", "2a", 0.6885, 0, 0.4958], ["Po", "2a", 0.9164, 0, 0.2872], ["At", "2a", 0.1945, 0, 0.0318]]}}, "values": {"formation_energy_eV_per_atom": -0.22, "energy_above_hull_meV_per_atom": 38, "band_gap_eV": 0.11, "gap_is_direct": true, "least_direct_gap_eV": 0.11, "density_g_per_cm3": 7.2, "volume_Å3_per_atom": 38.71, "magnetic_order": "none", "formation_energy_with_spin_orbit_eV_per_atom": -0.151, "band_gap_with_spin_orbit_eV": 0.0, "states_at_fermi_level_with_spin_orbit_per_eV_per_atom": 0.005, "dimensions_of_bonding": 3, "is_polar": true, "nearest_neighbours_Å": {"Ag–Po": 2.79, "In–Po": 2.87, "In–At": 2.89}, "neighbours": {"Ag": "3 Po (1 at 2.79 and 2 at 2.86 Å) and 1 At at 2.93 Å", "In1": "3 Po (1 at 2.87 and 2 at 2.94 Å) and 1 At at 2.89 Å", "In2": "4 Po (1 at 2.88, 2 at 2.89 and 1 at 2.92 Å) [tetrahedron, angles 104 to 114°]", "Po1": "2 Ag at 2.86 Å and 2 In at 2.87 and 2.88 Å", "Po2": "3 In (1 at 2.92 and 2 at 2.94 Å)", "Po3": "1 Ag at 2.79 Å and 2 In at 2.89 Å", "At": "1 In at 2.89 Å and 1 Ag at 2.93 Å (In–At–Ag 114°)"}, "shortest_distances_of_other_pairs_Å": {"Po–Po": 3.96}, "lowest_mixture_of_other_formulas": [{"formula": "InPoAt", "space_group": "P2_1/c", "share_of_atoms": 0.357, "formation_energy_eV_per_atom": -0.366, "structure_is_by_analogy": true}, {"formula": "In2Po5", "space_group": "C2/m", "share_of_atoms": 0.333, "formation_energy_eV_per_atom": -0.21, "structure_is_by_analogy": true}, {"formula": "In3Po3At", "space_group": "Pnma", "share_of_atoms": 0.167, "formation_energy_eV_per_atom": -0.345, "structure_is_by_analogy": true}, {"formula": "Ag", "share_of_atoms": 0.143}], "energy_above_that_mixture_meV_per_atom": 38}, "notes_on_the_results": {"notes": ["The values with spin–orbit coupling rest on a further run, with no atom moved. All the others leave it out. In our tests on six compounds, our DFT code and VASP differed by 0.01 eV per atom on average in the coupling's effect on the formation energy. The states at the Fermi level that it has with the coupling are averaged over about 0.1 eV, and the mesh of k-points doesn't resolve so few.", "With a gap as narrow as this crystal's, r²SCAN+rVV10 can put the wrong valley lowest, as it does in Ge.", "The formation energy is relative to fcc Ag, fcc In, simple cubic Po and solid At₂ (a calculated form, as the solid has never been made).", "The relaxed crystal is itself among the listed phases, one built by analogy with a form of AgIn₂Te₃I.", "Polonium and astatine have no stable isotopes, so this crystal is radioactive.", "No moments survive from a start with parallel spins.", "The band gap is direct, at Γ.", "With spin–orbit coupling it has no gap, as the valence and conduction bands touch."]}, "run_times": {"relaxation_and_ground_state": ["The learned potential PET-MAD, first guess at the structure, which DFT may not use (7 atoms): 16 s on 4 vCPUs (AMD EPYC).", "Our DFT code, r²SCAN+rVV10 single point, 5 runs (7 atoms): from 23 s (48 k-points, light settings) to 1.8 min (36 k-points, spin-polarised) on 4 vCPUs (Intel Xeon), summing to 5.2 min.", "Our DFT code, r²SCAN+rVV10 relaxation, 2 runs (7 atoms): 2.6 min (128 k-points, 6 steps) and 6.1 min (80 k-points, 22 steps) on 16 vCPUs (Intel Xeon).", "Our DFT code, r²SCAN+rVV10 single point with band energies (7 atoms, 80 k-points, bands at 141 k-points): 46 s on 16 vCPUs (Intel Xeon).", "Our DFT code, r²SCAN+rVV10 single point with band energies, 3 runs (7 atoms, 80 k-points): from 67 s (bands at 5 k-points) to 72 s (bands at 11 k-points) on 4 vCPUs (Intel Xeon), summing to 3.4 min.", "Our DFT code, r²SCAN+rVV10+SOC single point with band energies, 2 runs (7 atoms, 48 k-points): 1.9 min (bands at 10 k-points) and 12 min (with a search for the band edges over many further k-points) on 16 vCPUs (Intel Xeon).", "Our DFT code, r²SCAN+rVV10+SOC single point with density of states (7 atoms, 80 k-points, 640-point k-mesh for the density of states): 5.5 min on 16 vCPUs (Intel Xeon).", "Together these used 8.2 vCPU-hours."]}}